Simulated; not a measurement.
{"formula": "WSe2", "space_group": "P6_3/mmc", "property": "point defect", "of": {"defect": "S on Se's site"}, "method": {"name": "r²SCAN+rVV10 supercell at one k-point, searched from several starting structures in PBEsol, corrected for its size, and set against HSE06's band edges, with the energies of the states that are stable or nearly so from a larger supercell of 114 atoms", "program": "VASP 6.6.1, with our DFT code for the band edges and the permittivity, and pydefect 0.10.1 for the correction", "known_error": "This sort of defect wasn't checked systematically, but donors' levels deeper than 0.1 eV were 0.4 eV from measured ones on average, and anion vacancies' 0.6 eV; formation energies were 0.5 eV off for Schottky and Frenkel pairs, nearly all in halides, and a like calculation of neutral oxygen vacancies was 0.8 eV off; those tests had no larger supercell."}, "notes": ["Charges from +2 to −2 were calculated, in a supercell of 54 atoms whose images lie 9.9 Å apart. There, at one mean-value k-point, away from Γ, VASP relaxed 15 defect structures with PBEsol, and then, with r²SCAN+rVV10, the best at each charge that the defect held. A relaxation stops, often at its first step in the second functional, once it is predicted to gain under 4 meV more in the first or 8 meV in the second, and that gain is counted. One that runs out of steps may have up to 50 meV left. The size correction (after Kumagai and Oba) uses a static permittivity of 6.4 to 14.6 by axis.", "An electron that might trap itself beside it wasn't sought. Only the nearest neighbours are listed, so longer bonds may be left out.", "The remaining notes are on the crystal's structure and ground state.", "The gap in r²SCAN+rVV10 is typically 20 to 30% too narrow, by our tests."], "structure": {"cell": {"a": 3.3, "c": 13.149}, "sites": [["W", "2c", "1/3", "2/3", 0.25], ["Se", "4f", "1/3", "2/3", 0.6233]], "relaxed_in": "r²SCAN+rVV10", "starting_structure": "a measured one from the Crystallography Open Database"}, "values": {"host_band_gap_eV": 1.5, "stable_charges": [0], "transition_levels": [], "formation_energy_with_fermi_level_at_valence_band_top_eV": {"0": 0.04}, "formation_energy_with_fermi_level_in_mid_gap_eV": 0.04, "growth_for_these_energies": {"favours_the_defect": "most", "chemical_potentials_from_elements_at_0_K_eV": {"S": -0.45, "Se": 0.0}, "in_equilibrium_with": ["solid WS₂ from the Materials Project"]}}, "ground_state": {"method": "r²SCAN+rVV10", "program": "our DFT code", "energy_above_hull_meV_per_atom": 0, "magnetic_order": "none"}, "notes_on_the_results": {"notes": ["Aligned by the mean electrostatic potential, HSE06's valence-band top lies 0.18 eV below r²SCAN+rVV10's, and its conduction-band bottom 0.20 eV above r²SCAN+rVV10's, whose gap is 1.12 eV with the supercell's settings. These values leave out spin–orbit coupling, which narrows the ground state's gap by 0.08 eV. Unless it is said below, a deep level stays put while those edges move, so its depth changes by that edge's shift.", "With r²SCAN+rVV10, VASP also relaxed the states that are stable or nearly so in a larger supercell, of 114 atoms whose images lie 14.4 Å apart, and corrected them likewise. That changed their energies by 0.00 eV at 0. The results include those changes, while the structures and any other state's energy are the first cell's. Counting from the valence-band top, the first cell alone gave no level in the gap.", "The defect is neutral at every Fermi level, with no level in the gap.", "At a charge of 0, it has 3 W at 2.40 Å, where Se had 3 W at 2.53 Å.", "The functionals r²SCAN+rVV10 and HSE06 agree that this defect stays neutral, with no donor or acceptor level. These results aren't independent: the hybrid starts from r²SCAN+rVV10's structures and spins and tries no other charge, and r²SCAN+rVV10 takes HSE06's band edges. The defect wasn't calculated in DD-RSH-CAM.", "Across a series of dopants on Se's site in this crystal, r²SCAN+rVV10 and HSE06 mostly agree on the trend of the levels that both give as values. Among 6 dopants, 19 pairs of those levels have the same charges and lie at least 5% of the gap apart in some functional, and both put 18 of these pairs in the same order. That leaves out any level that one of them doesn't settle, on which they may agree less. On whether a dopant can turn positive, negative, both or neither anywhere in the gap, they agree for 8 of the 8 whose stable charges both give. DD-RSH-CAM has too few of those levels to be compared."]}, "run_times": {"this_property": ["Our DFT code, r²SCAN single point, 2 runs (6 atoms): 4 s (363 k-points) and 6 s (98 k-points) on 4 vCPUs.", "Our DFT code, r²SCAN single point with band energies, 3 runs (6 atoms): from 4 s (98 k-points, bands at 27 k-points) to 15 s (243 k-points, bands at 4 k-points) on 4 vCPUs, summing to 28 s.", "Our DFT code, HSE06 single point with band energies (6 atoms, 128 k-points, bands at 3 k-points): 21 s on 16 vCPUs (AMD EPYC).", "Our DFT code, r²SCAN DFPT Γ-point phonons, permittivity and Born charges with their ground state (6 atoms, 128 k-points, further k-points of its own for the field's response): 44 s on 4 vCPUs (AMD EPYC 9R45).", "pydefect, finite-size charge corrections, 13 runs: 2 to 3 s each on 4 vCPUs (AMD EPYC), summing to 37 s.", "Its runs, timed or not, include those on the perfect crystal, and any on an element, but not those behind its hull of competing phases."]}}